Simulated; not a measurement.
{"formula": "WB2", "space_group": "P6_3/mmc", "property": "relaxed structure and ground state", "method": {"name": "vdW-DF-cx", "program": "VASP 6.6.1", "in_general": "The crystal is relaxed with density functional theory in VASP, a plane-wave PAW code, using vdW-DF-cx, a nonlocal van der Waals functional, with spin. DFT starts from a learned potential's guess (PET-MAD or PET-OMat) where that lies near the starting structure, and from the starting structure too where the guess goes far. A few collinear magnetic orders are tried wherever a moment survives, and the relaxation keeps the starting symmetry unless such an order lowers it. All this is at 0 K, for perfectly ordered crystals, without zero-point energy, spin–orbit coupling or a Hubbard U. VASP gives the energies, forces and stresses, and our own optimiser moves the atoms and the cell, with the stress corrected for the finite cutoff.", "caveats": ["This compound was long called W₂B₅, but is now known to be W₂B₄."]}, "structure": {"cell": {"a": 3.009, "c": 14.005}, "sites": [["W", "4f", "1/3", "2/3", 0.6352], ["B", "2b", 0, 0, 0.25], ["B", "2c", "1/3", "2/3", 0.25], ["B", "4f", "1/3", "2/3", 0.0235]], "relaxed_in": "vdW-DF-cx", "starting_structure": "a calculated one from the Materials Project", "before_relaxation": {"space_group": "P6_3/mmc", "cell": {"a": 3.015, "c": 13.957}, "sites": [["W", "4f", "1/3", "2/3", 0.6356], ["B", "2b", 0, 0, 0.25], ["B", "2c", "1/3", "2/3", 0.25], ["B", "4f", "1/3", "2/3", 0.0233]]}}, "values": {"volume_Å3_per_atom": 9.15, "density_g_per_cm3": 12.43, "formation_energy_eV_per_atom": -0.356, "band_gap_eV": 0.0, "magnetic_order": "none"}, "measured": ["Measured at an unlisted temperature: a = 2.983 Å and c = 13.879 Å (Arkiv foer Kemi 30, 115, 1969; COD 1510852). The relaxed volume is 2.7% larger. In the measured cell, the relaxed fractional coordinates put every atom within 0.04 Å of its measured place."], "notes_on_the_results": {"notes": ["Relaxed WB₂: space group P6_3/mmc, 12 atoms in the primitive cell, 9.15 Å³ per atom, 12.43 g/cm³", "Neighbours: W has 10 B (1 at 2.22, 3 at 2.34 and 6 at 2.37 Å) and 7 W (6 at 3.01 and 1 at 3.21 Å). B1 has 3 B at 1.74 Å and 6 W at 2.37 Å. B2 has 3 B at 1.74 Å and 6 W at 2.37 Å. B3 has 3 B at 1.86 Å and 4 W (1 at 2.22 and 3 at 2.34 Å).", "Formation energy: −0.356 eV per atom, from bcc W (space group Im-3m) and α-rhombohedral B (space group R-3m).", "Magnetism: no moments. No lower state came from starting with parallel spins.", "Band gap (vdW-DF-cx): none, so it is a metal. The density of states at the Fermi level, averaged over about 0.1 eV, is 0.24 per eV per atom."]}, "run_times": {"this_calculation": ["The learned potential PET-MAD, first guess at the structure, which DFT may not use (12 atoms): 14 s on 4 vCPUs (Intel Xeon).", "VASP, vdW-DF-cx single point, 4 runs (12 atoms): from 30 s (363 k-points, light settings) to 82 s (363 k-points, spin-polarised, light settings) on 16 vCPUs (Intel Xeon), summing to 3.6 min.", "The learned potential PET-OMat, finite-difference Hessian to precondition DFT's relaxation (12 atoms): 12 s on 4 vCPUs (Intel Xeon).", "VASP, vdW-DF-cx relaxation (12 atoms, 300 k-points, 3 steps): 96 s on 16 vCPUs (Intel Xeon).", "VASP, vdW-DF-cx single point with band energies (12 atoms, 507 k-points, bands at 108 k-points): 80 s on 16 vCPUs (Intel Xeon).", "Together these used 1.8 vCPU-hours."]}}